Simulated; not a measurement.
{"formula": "NiTiTe2", "space_group": "Cmce", "property": "plasma frequency and Fermi velocity", "method": {"name": "r²SCAN+rVV10", "program": "The DFT code and BoltzTraP2 26.3.1", "known_error": "In our tests on 28 metals, its plasma frequencies missed the measured ones by 13% in the median and were mostly too high, most of all in the magnets Fe and FeSn, at 1.7 and 2.6 times the measured."}, "notes": ["BoltzTraP2 interpolated the bands from 656 irreducible k-points. The sums over the Fermi surface are at 300 K, without spin–orbit coupling. The plasma frequency is Drude's, unscreened. All electrons are taken to have one mean free path λ, which isn't calculated. Correlations that make electrons heavier are left out."], "structure": {"cell": {"a": 7.827, "b": 14.543, "c": 6.373}, "sites": [["Ni", "8f", 0, 0.0596, 0.1387], ["Ti", "8d", 0.2851, 0, 0], ["Te", "8e", 0.25, 0.157, 0.25], ["Te", "8f", 0, 0.1067, 0.7478]], "relaxed_in": "r²SCAN+rVV10", "starting_structure": "a calculated one from the Alexandria database"}, "values": {"plasma_frequency_eV": 1.83, "rms_fermi_velocity_1e5_m_per_s": 3.53, "resistivity_times_mean_free_path_1e-16_ohm_m2": 54.8, "lowest_plasma_frequency_eV": 0.94, "highest_plasma_frequency_eV": 2.44, "resistivity_times_mean_free_path_along_best_axis_1e-16_ohm_m2": 32.8, "resistivity_times_mean_free_path_along_worst_axis_1e-16_ohm_m2": 170}, "ground_state": {"method": "r²SCAN+rVV10", "program": "dft", "energy_above_hull_meV_per_atom": 0, "magnetic_order": "none"}, "notes_on_the_results": {"notes": ["The plasma frequency is 2.44 eV along a, 1.79 along c and 0.94 along b, with a root mean square of 1.83. On their own k-mesh, these sums have 0.23 states per eV and atom at the Fermi level.", "The resistivity times λ is 32.8 × 10⁻¹⁶ Ω m² along a, 54.5 along c and 170 along b, with a harmonic mean of 54.8."]}, "run_times": {"this_property": ["r²SCAN+rVV10 single point with band energies, 7 runs (16 atoms, 120 k-points): from 16 s (bands at 45 k-points) to 89 s (bands at 656 k-points) on 16 vCPUs, summing to 6.2 min.", "BoltzTraP2, band interpolation and Boltzmann transport, 4 runs (16 atoms, 7 bands): from 2 s (45 irreducible k-points) to 3 s (656 irreducible k-points) on 4 vCPUs (AMD EPYC), summing to 11 s.", "Together these used 1.7 vCPU-hours."]}}